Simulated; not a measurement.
{"formula": "BaPdSn2", "space_group": "R-3m", "property": "electric field gradients and quadrupole couplings", "method": {"name": "r²SCAN", "program": "our DFT code", "known_error": "In our tests on 74 crystals, 83 quadrupole couplings of various elements lay typically 10% from the measured ones, and within 25% four times in five, though small ones can be far off."}, "notes": ["The gradients are for atoms at rest. Vzz is the tensor's principal value of largest size. A coupling is the size of eQVzz/h, for the isotope's tabulated quadrupole moment Q (Stone, IAEA, INDC(NDS)-0833, 2021).", "Spin–orbit coupling is left out, which can move the gradients at and beside Sn. In our tests it moved some heavy elements' by next to nothing, and Bi's in Bi₂Se₃ by over half.", "The gradient at Pd is what is left of large parts that cancel. In our repeats of gradients over 0.3 × 10²¹ V/m² that passed our other checks, our DFT code's and VASP's sizes differed by over a quarter at 3 of 36 sites of Pd and 12 of 55 of Pt."], "caution": "Some of these results are doubtful; see the notes after them.", "values": {"sites": {"Ba": {"Vzz_1e21_V_per_m2": 0.77, "asymmetry": 0.0, "Vzz_axis": "along c", "isotope": "137Ba", "quadrupole_coupling_size_MHz": 4.38, "highest_NQR_line_MHz": 2.19}, "Pd": {"Vzz_1e21_V_per_m2": 2.77, "asymmetry": 0.0, "isotope": "105Pd", "quadrupole_coupling_size_MHz": 44.3, "highest_NQR_line_MHz": 13.3}, "Sn": {"Vzz_1e21_V_per_m2": -1.9, "asymmetry": 0.0}}}, "structure": {"cell": {"a": 4.579, "c": 19.005}, "sites": [["Ba", "3a", 0, 0, 0], ["Pd", "3b", 0, 0, 0.5], ["Sn", "6c", 0, 0, 0.211]], "relaxed_in": "r²SCAN", "starting_structure": "a calculated one from the Alexandria database"}, "ground_state": {"method": "r²SCAN", "program": "our DFT code", "energy_above_hull_meV_per_atom": 11, "magnetic_order": "none"}, "notes_on_the_results": {"notes": ["At Pd and Sn, a coarser mesh of k-points may change the gradient by up to a quarter, or by 0.04 × 10²¹ V/m² where it is small.", "The remaining notes are on the crystal's structure and ground state.", "The crystal lies 11 meV per atom above another structure of this formula, one built by analogy with a form of CaPdSn₂, in space group Cmcm."]}, "run_times": {"this_property": ["Our DFT code, r²SCAN single point with electric field gradients, 2 runs (4 atoms): 11 s (4,000 k-points) and 23 s (10,584 k-points) on 16 vCPUs (Intel Xeon)."]}}